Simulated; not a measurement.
{"formula": "Ca8Ga2Ge", "space_group": "C2/m", "property": "magnetic ground state among collinear orders", "method": {"name": "r²SCAN", "program": "dft", "known_error": "On metals with no moment on V to Ni or in an f shell in our tests, it told rightly whether a magnet has a net moment or is an antiferromagnet in 4 of 7, gave moments to 7 of 18 that have no magnetic order, and made weak magnets' moments several times too large. Its competing phases and elements may have used any of our builds. Put on one zero, their energies agreed within 0.13 meV per atom in nine of ten, but about one magnetic run in fifty ended in another state."}, "notes": ["The moments are spins alone, and a site's is that within a sphere whose radius is about 0.4 of its atom's shortest bond.", "A label such as Ca1 counts that element's sites, in the structure's order.", "The polarisation is averaged over about 0.1 eV."], "caution": "Some of these results are doubtful; see the notes after them.", "structure": {"cell": {"a": 18.66, "b": 5.22, "c": 7.277, "beta": 108.97}, "sites": [["Ca", "4i", 0.0951, 0, 0.4385], ["Ca", "4i", 0.1651, 0, 0.9605], ["Ca", "4i", 0.2915, 0, 0.6871], ["Ca", "4i", 0.4709, 0, 0.207], ["Ga", "4i", 0.3198, 0, 0.2996], ["Ge", "2a", 0, 0, 0]], "relaxed_in": "r²SCAN", "starting_structure": "a calculated one from the Alexandria database"}, "values": {"magnetic_order": "ferromagnetic", "kind_of_order_is_decided_in_this_method": false, "net_moment_μB_per_formula_unit": 1.85, "magnetisation_T": 0.064, "site_moments_μB": {"Ca1": 0.11, "Ca2": 0.05, "Ca3": 0.07, "Ca4": 0.07, "Ga": -0.04, "Ge": -0.07}, "spin_polarisation_at_fermi_level_percent": 69, "list_of_orders": [{"order": "parallel spins", "energy_meV_per_magnetic_atom": 0}, {"order": "no moments", "energy_meV_per_magnetic_atom": 13.0}]}, "ground_state": {"method": "r²SCAN", "program": "dft", "energy_above_hull_meV_per_atom": 40}, "notes_on_the_results": {"notes": ["By their coarse meshes of k-points, the list's energies can be several meV off.", "The magnetic order is undecided, since a rougher run with opposed spins, which are slight within the atomic spheres, ended near or below parallel spins and wasn't followed up. The values are for the lowest of the other states. DFT often gives a metal weak moments that the real one lacks, so this one's may not be real.", "No state is clearly lower than this one, of those found from seven collinear starts. The list's distances and energies, per magnetic atom, are from rougher runs with fewer k-points, on the structure relaxed from parallel spins. With the two compared states relaxed and with the full k-points, the best other state lies 10.9 meV per magnetic atom higher. One rougher run, whose opposed spins are slight within the atomic spheres, ended 3.2 meV per magnetic atom above parallel spins, and isn't counted among the other states. So parallel spins may lead by less or not at all. The atoms that count as magnetic here are 3/4 of the Ca and all of the Ge.", "It isn't a half-metal: the minority spin has a gap of 0.36 eV, but the Fermi level lies 0.25 eV above it."]}}